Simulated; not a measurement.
{"formula": "BaAsS3", "space_group": "P2_1/c", "property": "dielectric response", "method": {"name": "r²SCAN perturbation theory for the field, and r²SCAN+rVV10 finite displacements for the vibrations, at 0 K", "program": "dft", "known_error": "In our tests against measurements, in r²SCAN, electronic permittivities of main-group and closed-shell compounds were typically 4% too high (65 crystals), and static ones under 20 were 4% off (85, mostly measured at room temperature)."}, "notes": ["The indices and the reflectance, at normal incidence, hold well below the gap and above the vibrations, and the polarisability is by Clausius and Mossotti's relation. A single permittivity is a mean over directions, and the single index and the reflectance follow from the mean electronic permittivity. The principal indices are listed lowest first, and the birefringence is their spread.", "Tensors have x along a and y in the plane of a and b, and a Born tensor is that of the atom at its site's listed position, with a row for each direction of the field. An element's sites are numbered in the structure's order.", "The listed frequencies are harmonic, at Γ and transverse, with each degenerate set given once. Stability away from Γ wasn't calculated.", "The remaining notes are on the crystal's structure and ground state.", "The gap in r²SCAN+rVV10 is typically 20 to 30% too narrow, by our tests."], "values": {"static_permittivity": 8.81, "electronic_permittivity": 4.95, "ionic_permittivity": 3.86, "refractive_index": 2.23, "principal_refractive_indices": [2.205, 2.22, 2.251], "birefringence": 0.046, "reflectance_below_the_gap": 0.144, "electronic_polarisability_Å3_per_formula_unit": 18.4, "static_permittivity_tensor": [[9.37, 0, -0.2], [0, 8.46, 0], [-0.2, 0, 8.59]], "electronic_permittivity_tensor": [[4.96, 0, -0.06], [0, 4.86, 0], [-0.06, 0, 5.04]], "born_charges_e": [{"site": "Ba", "mean": 2.63, "tensor": [[2.67, 0.07, -0.13], [0.14, 2.51, -0.19], [0.05, -0.37, 2.71]]}, {"site": "As", "mean": 2.09, "tensor": [[2.19, -0.22, -0.24], [-0.26, 1.97, -0.29], [-0.15, -0.21, 2.11]]}, {"site": "S1", "mean": -1.6, "tensor": [[-1.49, 0.37, 0.29], [0.46, -2.02, -0.11], [0.28, -0.14, -1.28]]}, {"site": "S2", "mean": -1.54, "tensor": [[-1.9, -0.02, 0.22], [-0.22, -1.17, 0.03], [-0.01, -0.21, -1.57]]}, {"site": "S3", "mean": -1.58, "tensor": [[-1.48, -0.04, -0.14], [-0.18, -1.29, 0.03], [-0.17, 0.41, -1.97]]}], "infrared_active_frequencies_cm-1": [60, 62, 70, 86, 87, 90, 92, 99, 101, 121, 129, 147, 149, 152, 159, 186, 188, 202, 209, 216, 221, 379, 381, 429, 432, 446, 450], "permittivity_that_each_adds": [0.0, 0.28, 0.0, 0.5, 0.36, 0.16, 0.22, 0.44, 0.1, 0.0, 0.29, 0.0, 0.12, 0.04, 0.04, 0.13, 0.09, 0.34, 0.27, 0.1, 0.03, 0.03, 0.03, 0.14, 0.04, 0.09, 0.03], "other_optical_frequencies_cm-1": [55, 59, 64, 70, 76, 88, 90, 101, 113, 117, 133, 135, 160, 160, 165, 172, 180, 182, 202, 204, 221, 231, 281, 281, 409, 411, 424, 428, 435, 448], "highest_polar_longitudinal_frequency_cm-1": 460}, "structure": {"cell": {"a": 6.866, "b": 7.967, "c": 11.944, "beta": 123.69}, "sites": [["Ba", "4e", 0.2004, 0.1068, 0.247], ["As", "4e", 0.1303, 0.6149, 0.0685], ["S", "4e", 0.1118, 0.1971, 0.95], ["S", "4e", 0.2972, 0.6976, 0.9698], ["S", "4e", 0.3517, 0.5114, 0.2665]], "relaxed_in": "r²SCAN+rVV10", "starting_structure": "a calculated one from the Alexandria database"}, "ground_state": {"method": "r²SCAN+rVV10", "program": "dft", "energy_above_hull_meV_per_atom": 5, "magnetic_order": "none"}, "notes_on_the_results": {"notes": ["Of the 3.86 that the ions add to the mean permittivity, 0.50 comes from the vibration at 86 cm⁻¹ (kinetic energy 36% Ba, 35% S and 29% As), 0.44 from that at 99 cm⁻¹ (46% Ba, 30% As and 24% S) and 0.36 from that at 87 cm⁻¹ (48% As, 28% Ba and 24% S). The lowest vibration that adds 0.1 or more is at 62 cm⁻¹ (38% As, 36% Ba and 26% S), and adds 0.28. The polar vibrations' mean frequency, weighted by what each adds and taken over inverse squares, is 107 cm⁻¹.", "The lowest optical vibration's kinetic energy is 71% Ba and 23% S, and the highest one's 62% S and 38% As.", "The structure's symmetry forbids piezoelectricity."]}, "run_times": {"this_property": ["r²SCAN+rVV10 finite-difference Γ-point phonons with their ground state (20 atoms, 36 k-points): 3.5 min on 16 vCPUs (AMD EPYC).", "r²SCAN DFPT permittivity and Born charges with their ground state (20 atoms, 36 k-points, further k-points of its own for the field's response): 23 s on 16 vCPUs (AMD EPYC).", "Together these used 62 vCPU-minutes."]}}